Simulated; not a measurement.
{"formula": "CsGd2CuSeS3", "space_group": "Cmcm", "property": "Bader charges", "method": {"name": "r²SCAN+rVV10, with Bader's analysis of the density", "program": "our DFT code", "known_error": "In our tests on over 100 crystals, our DFT code's and VASP's mean charges of an element differed by 0.01 e in the median, and by about 0.3 e at most, in perchlorates, where our DFT code's match a calculation with all the electrons."}, "notes": ["Sites are numbered by element in the order of the structure's list, and are given only where an element's atoms differ by 0.05 e or more.", "A Bader charge is not an oxidation state: in a salt it's usually smaller, and in an alloy it also counts how the atoms share the space.", "Our own script averages the atoms' charges, and gives any maximum of the density on a bond between two like atoms of a non-metal or metalloid to those atoms.", "The remaining notes are on the crystal's structure and ground state.", "The gap in r²SCAN+rVV10 is typically 20 to 30% too narrow, by our tests.", "r²SCAN+rVV10 can choose the wrong magnetic order, or give one to a crystal that really has none."], "values": {"mean_charges_e": {"Cs": 0.78, "Gd": 1.89, "Cu": 0.46, "Se": -1.33, "S": -1.23}, "charges_of_unlike_sites_e": {"S1": -1.18, "S2": -1.26}, "mean_basin_volumes_Å3": {"Cs": 33.1, "Gd": 17.0, "Cu": 13.6, "Se": 37.9, "S": 27.5}}, "structure": {"cell": {"a": 4.064, "b": 14.26, "c": 13.893}, "sites": [["Cs", "4c", 0, 0.1014, 0.25], ["Gd", "8f", 0, 0.3608, 0.0624], ["Cu", "4c", 0, 0.829, 0.25], ["Se", "4a", 0, 0, 0], ["S", "4c", 0, 0.4129, 0.25], ["S", "8f", 0, 0.2588, 0.6084]], "relaxed_in": "r²SCAN+rVV10", "starting_structure": "a calculated one from the Open Quantum Materials Database"}, "ground_state": {"method": "r²SCAN+rVV10", "program": "our DFT code", "energy_above_hull_meV_per_atom": 0, "magnetic_order": "antiferromagnetic"}, "run_times": {"this_property": ["Our DFT code, r²SCAN+rVV10 single point with Bader charges (16 atoms, 96 k-points, spin-polarised): 89 s on 16 vCPUs (AMD EPYC)."]}}